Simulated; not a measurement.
{"formula": "VMnRu", "space_group": "I4mm", "property": "Bader charges", "method": {"name": "r²SCAN, with Bader's analysis of the density", "program": "our DFT code", "known_error": "In our tests on over 100 crystals, our DFT code's and VASP's mean charges of an element differed by 0.01 e in the median, and by about 0.3 e at most, in perchlorates, where our DFT code's match a calculation with all the electrons."}, "notes": ["A Bader charge is not an oxidation state: in a salt it's usually smaller, and in an alloy it also counts how the atoms share the space.", "Our own script averages the atoms' charges, and gives any maximum of the density on a bond between two like atoms of a non-metal or metalloid to those atoms.", "Electrons between the atoms, as in an electride, count as an atom's unless the density has a maximum there.", "The remaining notes are on the crystal's structure and ground state.", "r²SCAN can give a metal moments that are too large, or that the real one lacks, and can choose the wrong order.", "r²SCAN's large moments on Mn made several metals' volumes over 5% too large in our tests."], "values": {"mean_charges_e": {"V": 0.89, "Mn": 0.21, "Ru": -1.1}, "mean_basin_volumes_Å3": {"V": 10.3, "Mn": 12.5, "Ru": 18.1}}, "structure": {"cell": {"a": 3.018, "c": 9.012}, "sites": [["V", "2a", 0, 0, 0], ["Mn", "2a", 0, 0, 0.3299], ["Ru", "2a", 0, 0, 0.6488]], "relaxed_in": "r²SCAN", "starting_structure": "a calculated one from the Alexandria database"}, "ground_state": {"method": "r²SCAN", "program": "our DFT code", "energy_above_hull_meV_per_atom": 23, "magnetic_order": "antiferromagnetic"}, "run_times": {"this_property": ["Our DFT code, r²SCAN single point with Bader charges (6 atoms, 1,024 k-points, spin-polarised): 62 s on 4 vCPUs (Intel Xeon)."]}}